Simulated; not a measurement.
{"formula": "Ti2Mo2Rh", "space_group": "I4/mmm", "property": "optical response and colour of a metal", "method": {"name": "r²SCAN", "program": "dft", "known_error": "In our tests on 21 metals, its reflectance near 633 nm missed the measured one by 4 percentage points in the median, but by 19 to 28 in copper, TiN and AuAl₂, and in an earlier test by 38 in VN."}, "notes": ["The spectrum is that of independent particles, without local fields or spin–orbit coupling. The free electrons' damping isn't calculated, but taken as 0.1 eV. The transitions between bands are smeared by 0.1 eV, and their lifetimes, which would smooth peaks and dips, are left out.", "A reflectance is a flat surface's at normal incidence, and the colour is that of its mirror reflection in daylight. They and ε are means over polarisations. The film is free-standing and has that mean ε, and the sunlight is AM1.5G. The sphere is far smaller than the wavelength, and a value for a range is a mean over photon energy. The dip is the lowest clear local minimum from 390 to 750 nm, and its place is only rough.", "The lowest plasmon is taken as the first energy at which ε₁ rises through zero with an ε₂ under 2, or under 5 if that zero is sharp. The strongest peak of energy loss can lie far higher. Over 8 eV ε₁ often grazes zero, so the plasmon can be many eV wide, and another zero could have counted. Its energy hasn't been tested against measurement."], "structure": {"cell": {"a": 3.115, "c": 15.735}, "sites": [["Ti", "4e", 0, 0, 0.4009], ["Mo", "4e", 0, 0, 0.2021], ["Rh", "2a", 0, 0, 0]], "relaxed_in": "r²SCAN", "starting_structure": "a guess, made by putting other elements into another crystal's structure, and relaxing or resizing it with learned potentials"}, "values": {"unscreened_plasma_energy_of_free_electrons_eV": 3.92, "least_unscreened_plasma_energy_over_polarisations_eV": 2.44, "polarisation_of_plasmon_and_onset": "across c", "lowest_plasmon_eV": 10.81, "interband_onset_eV": null, "reflectance_percent": {"450 nm": 58, "550 nm": 61, "633 nm": 61, "650 nm": 61}, "permittivity_at_633_nm": {"ε1": 3.3, "ε2": 35}, "dip_in_reflectance": {"wavelength_nm": 400, "reflectance_percent": 55}, "interband_ε2": {"0.5 eV": 77, "0.75 eV": 52, "1 eV": 52, "1.25 eV": 43, "1.5 eV": 41, "2 eV": 35, "3 eV": 22, "5 eV": 14}, "colour_CIELAB": {"L*": 82, "a*": -1, "b*": 2, "C*": 3}, "sunlight_absorbed_by_an_opaque_piece_percent": 37, "daylight_through_a_10_nm_film_percent": 12, "width_of_hyperbolic_range_eV": 0.0, "absorption_of_a_small_sphere_in_water_um2_per_um3": {"400 to 700 nm": 9.3, "700 to 1350 nm": 3.2}, "mean_interband_ε2_from_800_to_2500_nm": 50}, "ground_state": {"method": "r²SCAN", "program": "dft", "energy_above_hull_meV_per_atom": 0, "magnetic_order": "none"}, "notes_on_the_results": {"notes": ["The free electrons' plasma energy is 3.92 eV (4.5 across c and 2.4 along c). The plasmon is given for light polarised across c, where the crystal conducts best. That polarisation's ε₁ first rises through zero at 0.83 eV, but with an ε₂ of 54 that is too damped to count as a plasmon. The lowest zero that is sharp, or has little loss, is the plasmon at 10.81 eV.", "For light polarised across c, the ε₂ of the transitions between bands is already over 1 at 0.3 eV, the lowest energy that is looked at, so no onset is given. A clear window, in which it stays under 1 just above the plasmon, is looked for only where the plasmon lies under 5 eV.", "The absorption of a small sphere of it in water has no strong, clear peak between 0.5 and 5 eV, but rises to 30 μm² per μm³ by 5 eV. The sphere's plasmon needs ε₁ near −3.5 and a small ε₂.", "From 2.64 eV to 3.33 eV, ε₁ is negative for one polarisation and positive for another, and that is the widest of several such stretches. But to count as hyperbolic it has to be larger in size than ε₂ in both, and no such range is 0.05 eV wide. Within that stretch it comes nearest at 2.80 eV, where ε is −5.0 + 23i across c and 4.4 + 21i along c."]}, "run_times": {"this_property": ["r²SCAN single point with independent-particle optics (5 atoms, 800 k-points, 49 empty bands, k·p interpolation between the k-points): 10 min on 4 vCPUs (AMD EPYC)."]}}